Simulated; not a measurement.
{"formula": "TaON", "space_group": "C2/m", "property": "pair of antisites", "of": {"defect": "N and O on each other's sites", "charge": 0}, "method": {"name": "r²SCAN supercell, relaxed in a fixed cell", "program": "dft", "known_error": "It wasn't checked against measurement; in our tests larger cells changed it by up to 0.52 eV, and may change it by more where the two atoms aren't neighbours or leave their sites."}, "notes": ["Two nearby atoms of unlike elements, from among N and O, were exchanged in a supercell of 96 atoms that repeats every 10.2 Å, and all atoms were relaxed in the fixed cell.", "Only the neutral defect was calculated, though in a crystal with a gap a charged one may cost less.", "An element's sites are numbered in the order in which the structure lists them.", "The values leave out spin–orbit coupling.", "The remaining notes are on the crystal's structure and ground state.", "A real form can lie above another if it is made at high pressure or temperature. DFT can also misrank two forms, as r²SCAN puts rutile above anatase, and hcp Co above bcc.", "The gap in r²SCAN is typically 20 to 30% too narrow, by our tests."], "structure": {"cell": {"a": 13.063, "b": 3.857, "c": 6.722, "beta": 107.68}, "sites": [["Ta", "4i", 0.1023, 0, 0.2078], ["Ta", "4i", 0.1885, 0, 0.8049], ["O", "4i", 0.1403, 0, 0.5065], ["O", "4i", 0.3649, 0, 0.7892], ["N", "4i", 0.0543, 0, 0.863], ["N", "4i", 0.2586, 0, 0.1476]], "relaxed_in": "r²SCAN", "starting_structure": "a measured one from the Crystallography Open Database"}, "values": {"energy_to_exchange_two_nearby_atoms_eV": 0.37}, "ground_state": {"method": "r²SCAN", "program": "dft", "energy_above_hull_meV_per_atom": 42, "magnetic_order": "none"}, "notes_on_the_results": {"notes": ["The cheapest pair is N1–O2 (3.06 Å), whose exchange takes 0.37 eV.", "The mean distance to the atoms that were nearest to each site goes from 1.93 to 2.00 Å with O on N1's site (2 Ta) and from 1.97 to 1.92 Å with N on O2's site (2 Ta).", "The crystal's gap in r²SCAN is 2.64 eV, and the swap leaves no level deep in it, and no free electrons or holes.", "A learned potential (PET-OMat) gave DFT its first guesses, and found no other low minimum by pushing the atoms around this pair, leaving aside any in which it goes back. Also relaxed: N2–O2 (2.63 Å), 0.04 eV higher; N1–O2 (2.97 Å), 0.06 eV higher; N1–O1 (2.94 Å), 0.21 eV higher; N1–O1 (2.97 Å), 0.29 eV higher; N2–O1 (3.00 Å), 0.36 eV higher; N2–O1 (3.24 Å), 0.39 eV higher. The relaxation kept any symmetry that the pair has, which may be all that stops its atoms from going back.", "The remaining notes are on the crystal's structure and ground state.", "The crystal lies 42 meV per atom above another structure of this formula, a measured one (COD 1525454) in space group P2_1/c."]}, "run_times": {"this_property": ["The learned potential PET-OMat, relaxations of a supercell with an antisite pair (96 atoms, 7 defect positions): 55 s on 16 vCPUs (Intel Xeon).", "r²SCAN relaxation in a fixed cell, 8 runs (96 atoms, 9 k-points): from 48 s (6 steps) to 71 s (5 steps) on 16 vCPUs (AMD EPYC), summing to 7.7 min.", "r²SCAN single point, 17 runs (96 atoms): from 54 s (9 k-points, spin-polarised) to 87 s (18 k-points) on 16 vCPUs (AMD EPYC), summing to 20 min.", "r²SCAN single point, 2 runs (12 atoms): 12 s (144 k-points) and 14 s (72 k-points) on 4 vCPUs (AMD EPYC).", "Together these used 7.7 vCPU-hours.", "Its runs, timed or not, include those on the perfect crystal."]}}